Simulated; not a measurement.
{"formula": "Hf2Co2In", "space_group": "Immm", "property": "orbital make-up of the electronic states", "method": {"name": "r²SCAN, with Löwdin's projections of the states", "program": "our DFT code", "known_error": "In our tests on 61 crystals, our DFT code and VASP agreed within 0.05 eV on a centre and 1 point on a share nine times in ten, but another choice of orbitals often changes a share by 10 to 60% of itself, and typically moves a centre by 0.1 eV, or by 0.3 for an early metal's d and 0.7 for a metal's p."}, "notes": ["Our DFT code projects the states on free atoms' orbitals, made orthogonal by Löwdin's method, and our own script averages over energy, so counts and shares are approximate.", "A shell's centre is the mean energy of the middle 80% of its filled states, over all its element's atoms, and its marks are the means around their 10% and 90% points. Its count includes its share of the bonds, so a formally empty shell has one too.", "Energies are from the Fermi level, and states are counted down to −12 eV, or −17 for Hf 5d, In 5s and In 5p. A shell may have gaps between its marks, so its centre is a mean and needn't be a level. Weight in a distant band can pull a mark far out, and the centre too.", "Densities of states are of both spins, and are converged to about 5%, except beside narrow peaks and in dips. Those at the Fermi level are averaged over about 0.1 eV, so beside a steep edge they take in its tail.", "The rest of the states lies in shells that aren't named, such as most elements' outer s, or in no orbital, as between the atoms. Most metals' empty p shells aren't projected on, so their neighbours' counts and shares take in part of that weight.", "These states are calculated without spin–orbit coupling, which would split Hf 5d and In 5p.", "The remaining notes are on the crystal's structure and ground state.", "r²SCAN puts the magnetic metals Cr, Fe and Co too low in energy beside many of their compounds, so one that has been made can seem unstable, most of all where that element is among its competing phases.", "r²SCAN can give a metal moments that are too large, or that the real one lacks, and can choose the wrong order."], "caution": "The crystal's structure or ground state is in some doubt; see the notes after the results.", "values": {"filled_shells": {"Hf 5d": {"electrons_per_atom": 3.1, "centre_eV": -2.44, "lower_mark_eV": -5.2, "upper_mark_eV": -0.6}, "Co 3d": {"electrons_per_atom": 7.8, "centre_eV": -2.3, "lower_mark_eV": -3.7, "upper_mark_eV": -1.0}, "In 5s": {"electrons_per_atom": 1.1, "centre_eV": -6.86, "lower_mark_eV": -8.5, "upper_mark_eV": -2.8}, "In 5p": {"electrons_per_atom": 2.7, "centre_eV": -3.23, "lower_mark_eV": -5.8, "upper_mark_eV": -0.7}}, "states_at_the_fermi_level_per_eV_per_atom": 0.55, "mean_states_per_eV_per_atom_in_ranges_from_the_fermi_level": {"−1.5 to 0 eV": 0.85, "−0.3 to 0 eV": 0.49, "0 to 0.3 eV": 0.58, "0 to 1.5 eV": 0.93}, "shares_at_the_fermi_level_percent": {"Hf 5d": 52, "Co 3d": 30, "In 5p": 9, "the rest": 8}, "states_at_the_fermi_level_per_eV_per_atom_of_its_element": {"Hf 5d": 0.72, "Co 3d": 0.41, "In 5s": 0.013, "In 5p": 0.25}}, "structure": {"cell": {"a": 4.226, "b": 5.327, "c": 7.504}, "sites": [["Hf", "4i", 0, 0, 0.2923], ["Co", "4g", 0, 0.295, 0], ["In", "2b", 0, 0.5, 0.5]], "relaxed_in": "r²SCAN", "starting_structure": "a guess, made by putting other elements into a known structure and scaling its cell"}, "ground_state": {"method": "r²SCAN", "program": "our DFT code", "energy_above_hull_meV_per_atom": 133, "magnetic_order": "ferromagnetic", "kind_of_order_is_decided_in_this_method": false}, "notes_on_the_results": {"notes": ["Within 1.5 eV of the Fermi level the density of states, per eV and atom and averaged over about 0.1 eV, is highest (1.41) at +0.80 eV. Within 1.5 eV of the Fermi level it is lowest (0.47) at −0.25 eV.", "The remaining notes are on the crystal's structure and ground state.", "Another structure of this formula, one built by analogy with a form of Hf₂Ni₂In, in space group P4/mbm, lies 96 meV per atom below the crystal.", "The magnetic order is undecided, since the lowest states are too close to rank with confidence."]}, "run_times": {"this_property": ["Our DFT code, r²SCAN single point with density of states (5 atoms, 11×11×11 k-mesh, 20×20×20 k-mesh for the density of states, spin-polarised): 2.1 min on 16 vCPUs (Intel Xeon)."]}}